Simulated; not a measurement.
{"formula": "BaIrZnIn2", "space_group": "P4/mmm", "property": "Mössbauer parameters", "of": {"nucleus": "193Ir"}, "method": {"name": "r²SCAN", "program": "dft", "known_error": "These runs use the DFT code's usual PAW data, as the ground state did."}, "notes": ["The hyperfine field rests on the calculated magnetic order, leaves out its orbital and dipolar parts, which can be as large, and isn't given as a value. It has hardly been tested at this nucleus, and may be several times off.", "Spin–orbit coupling is left out, which can move the gradients at and beside Ir and In. In our tests it moved some heavy elements' by next to nothing, and Bi's in Bi₂Se₃ by over half.", "The gradients are those of the magnetic state, whose order, uneven filling of the orbitals or slight distortion can give a site a gradient or an asymmetry that the structure's symmetry forbids."], "caution": "The crystal's structure or ground state is in some doubt; see the notes after the results.", "values": {"sites": {"Ir": {"isomer_shift_mm_per_s": -0.16, "quadrupole_splitting_mm_per_s": -0.61, "Vzz_1e21_V_per_m2": -3.93, "asymmetry": 0, "Vzz_axis": "along c (towards a neighbouring Zn)", "contact_hyperfine_field_T": null}}}, "structure": {"cell": {"a": 5.152, "c": 4.98}, "sites": [["Ba", "1a", 0, 0, 0], ["Ir", "1d", 0.5, 0.5, 0.5], ["Zn", "1c", 0.5, 0.5, 0], ["In", "2e", 0, 0.5, 0.5]], "relaxed_in": "r²SCAN", "starting_structure": "a calculated one from the Alexandria database"}, "ground_state": {"method": "r²SCAN", "program": "dft", "energy_above_hull_meV_per_atom": 63, "magnetic_order": "ferromagnetic", "kind_of_order_is_decided_in_this_method": false}, "notes_on_the_results": {"notes": ["The parameters are for atoms at rest. Velocities are for the γ ray of 73 keV. The splitting has the sign of eQVzz, for the ground level's tabulated quadrupole moment Q of +751 mb (Stone, IAEA, INDC(NDS)-0833, 2021).", "At Ir the calculation gives a contact hyperfine field of −2.6 T, counted as positive along the crystal's net spin moment.", "By Löwdin's projections in the DFT code, Ir's d orbitals hold 8.27 electrons, and dxy + dx²−y² − (dxz + dyz)/2 − dz² is −0.14, with z along the axis of Vzz. These counts move charge from anions to cations, so they compare only between sites with like neighbours, and to about 0.03 electron. A positive imbalance makes Vzz more positive, but uneven p orbitals, which aren't counted, often outweigh it.", "The isomer shift is against Ir metal, from the density at the nucleus by a straight line that is fitted to the measured shifts of 7 sites. So few sites make the known error itself unsure, and five of them are complex ions, which we calculated in salts of our own choice.", "The remaining notes are on the crystal's structure and ground state.", "The magnetic order is undecided, since the lowest states are too close to rank with confidence. DFT often gives a metal weak moments that the real one lacks, so this one's may not be real."]}, "run_times": {"this_property": ["r²SCAN single point with electric field gradients (5 atoms, 2,904 k-points, spin-polarised): 86 s on 4 vCPUs (Intel Xeon).", "r²SCAN single point with electric field gradients on a coarser k-mesh as a check (5 atoms, 1,400 k-points, spin-polarised): 74 s on 4 vCPUs (Intel Xeon).", "r²SCAN single point (5 atoms, 640 k-points, spin-polarised): 55 s on 4 vCPUs (AMD EPYC).", "Together these used 14 vCPU-minutes."]}}